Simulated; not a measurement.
{"formula": "K2PuI4Cl2", "space_group": "C2/m", "property": "band gap", "method": {"name": "HSE06, without phonons or spin–orbit coupling", "program": "dft", "known_error": "We have no test on such magnets, and in our tests on four magnetic dioxides of actinides HSE06 missed the measured gap by 0.3 eV on average."}, "notes": ["Whether the gap is direct is judged in the zone of the magnetic cell, which is twice as large as the crystal's primitive cell and folds its bands.", "Spin–orbit coupling, which is left out, splits a partly filled f shell, and may change this gap markedly.", "The remaining notes are on the crystal's structure and ground state.", "A partly filled 5f shell has several states in r²SCAN, and a calculation can end in one that is up to 0.1 eV per atom above the lowest, with another gap and another ranking of the magnetic orders.", "r²SCAN puts the filled 5f levels of plutonium too high and the empty ones too low, so the real gap may be much wider than r²SCAN's, as it was by 1.5 to 2 eV in our tests of three dioxides.", "r²SCAN+rVV10 can choose the wrong magnetic order, or give one to a crystal that really has none."], "caution": "The crystal's structure or ground state is in some doubt; see the notes after the results.", "values": {"band_gap_eV": 1.43, "gap_type": "indirect", "least_direct_gap_eV": 1.47, "band_gap_with_spin_orbit_eV": null}, "structure": {"cell": {"a": 13.215, "b": 8.122, "c": 8.2, "beta": 129.2}, "sites": [["K", "4i", 0.2513, 0, 0.7888], ["Pu", "2a", 0, 0, 0], ["I", "8j", 0.042, 0.2559, 0.2992], ["Cl", "4i", 0.243, 0, 0.1645]], "relaxed_in": "r²SCAN+rVV10", "starting_structure": "a calculated one, made by putting other elements into a structure from the Materials Project or the Crystallography Open Database and relaxing it with the learned potential PET-OMat"}, "ground_state": {"method": "r²SCAN+rVV10", "program": "dft", "energy_above_hull_meV_per_atom": 59, "band_gap_eV": 0.66, "band_gap_with_spin_orbit_eV": 0.8, "magnetic_order": "antiferromagnetic"}, "notes_on_the_results": {"notes": ["HSE06 with spin–orbit coupling isn't set up here for magnets. The change that the coupling makes in r²SCAN+rVV10 would leave a gap of 1.57 eV, but what it does to this partly filled shell there needn't hold in HSE06.", "The remaining notes are on the crystal's structure and ground state.", "The ground state's moments on plutonium are the spins alone, without the orbital moments that spin–orbit coupling brings. The real moments on plutonium, and their order, may be quite different, or they may vanish."]}, "run_times": {"this_property": ["HSE06 single point with band energies, 2 runs (18 atoms, 12 k-points, bands at 6 k-points, spin-polarised): 20 to 24 min each on 32 vCPUs.", "PBEsol+U single point, 2 runs (18 atoms, 4 k-points, spin-polarised): 36 s to 4.2 min each on 4 vCPUs (Intel Xeon).", "PBEsol+U search for the lowest filling of the orbitals (18 atoms, 4 k-points, spin-polarised, light settings): 4.6 min on 4 vCPUs (Intel Xeon).", "Together these used 24 vCPU-hours."]}}